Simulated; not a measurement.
{"formula": "KNi(CO3)2", "space_group": "R-3", "property": "optical response and colour of a metal", "method": {"name": "r²SCAN+U (U = 2.4 eV on Ni)", "program": "dft", "known_error": "In our tests on 21 metals, its reflectance near 633 nm missed the measured one by 4 percentage points in the median, but by 19 to 28 in copper, TiN and AuAl₂, and in an earlier test by 38 in VN."}, "notes": ["The spectrum is that of independent particles, without local fields or spin–orbit coupling. The free electrons' damping isn't calculated, but taken as 0.1 eV. The transitions between bands are smeared by 0.1 eV, and their lifetimes, which would smooth peaks and dips, are left out.", "A reflectance is a flat surface's at normal incidence, and the colour is that of its mirror reflection in daylight. They and ε are means over polarisations. The film is free-standing and has that mean ε, and the sunlight is AM1.5G. The sphere is far smaller than the wavelength, and a value for a range is a mean over photon energy. The dip is the lowest clear local minimum from 390 to 750 nm, and its place is only rough.", "These are the figures of the magnetic order that is given, and can change much with that order. The plasma energy and colour can be far off if the moments are false.", "The lowest plasmon is taken as the first energy at which ε₁ rises through zero with an ε₂ under 2, or under 5 if that zero is sharp. The strongest peak of energy loss can lie far higher.", "The remaining notes are on the crystal's structure and ground state.", "r²SCAN+U can choose the wrong magnetic order, or give one to a crystal that really has none."], "caution": "The crystal's structure or ground state is in some doubt; see the notes after the results.", "structure": {"cell": {"a": 4.774, "c": 18.538}, "sites": [["K", "3a", 0, 0, 0], ["Ni", "3b", 0, 0, 0.5], ["C", "6c", 0, 0, 0.2276], ["O", "18f", 0.0363, 0.284, 0.2294]], "relaxed_in": "r²SCAN+U (U = 2.4 eV on Ni)", "starting_structure": "a calculated one from the Alexandria database"}, "values": {"unscreened_plasma_energy_of_free_electrons_eV": 1.37, "least_unscreened_plasma_energy_over_polarisations_eV": 0.1, "polarisation_of_plasmon_and_onset": "across c", "lowest_plasmon_eV": 0.97, "interband_onset_eV": null, "width_of_clear_window_above_plasmon_eV": 0.09, "reflectance_percent": {"450 nm": 7, "550 nm": 4, "633 nm": 6, "650 nm": 6}, "permittivity_at_633_nm": {"ε1": 2.2, "ε2": 1.1}, "dip_in_reflectance": {"wavelength_nm": 400, "reflectance_percent": 3}, "interband_ε2": {"0.5 eV": 9.0, "0.75 eV": 1.3, "1 eV": 0.89, "1.25 eV": 1.2, "1.5 eV": 1.0, "2 eV": 1.1, "3 eV": 0.49, "5 eV": 0.47}, "colour_CIELAB": {"L*": 26, "a*": 5, "b*": -7, "C*": 9}, "sunlight_absorbed_by_an_opaque_piece_percent": 88, "daylight_through_a_10_nm_film_percent": 92, "width_of_hyperbolic_range_eV": 0.0, "absorption_of_a_small_sphere_in_water_um2_per_um3": {"400 to 700 nm": 6.1, "700 to 1350 nm": 6.4}, "mean_interband_ε2_from_800_to_2500_nm": 1.8}, "ground_state": {"method": "r²SCAN+U", "program": "dft", "energy_above_hull_meV_per_atom": 54, "magnetic_order": "ferromagnetic", "kind_of_order_is_decided_in_this_method": false}, "notes_on_the_results": {"notes": ["The free electrons' plasma energy is 1.37 eV (1.7 across c and 0.1 along c). The plasmon is given for light polarised across c, where the crystal conducts best. With the transitions between bands, the lowest plasmon lies at 0.97 eV, where that polarisation's ε₁ rises through zero and ε₂, with the free electrons' part, is 1.0. By axis, the lowest plasmons are: 0.97 eV across c and none under 8 eV (a zero at 0.71 eV is too damped) along c.", "Up to 8 eV, the mean ε₂ of the transitions between bands has 5 peaks, of which the lowest in energy and the most prominent are 14 at 0.4 eV, 1.2 at 2.7 eV, 1.1 at 4.5 eV and 1.0 at 5.3 eV. For light polarised across c, the ε₂ of the transitions between bands is already over 1 at 0.3 eV, the lowest energy that is looked at, so no onset is given. But it falls under 1 higher up. Counting only energies below 5 eV, it stays there longest from 2.91 eV, and that stretch ends at 4.30 eV. It stays under 1 from the plasmon up to 1.06 eV, which is a clear window of 0.09 eV, less than the transitions are smeared by.", "Between 0.5 and 5 eV, a small sphere of it in water absorbs with its most prominent peak at 0.78 eV, where its cross-section for each volume is 45 μm² per μm³ and ε is −3.3 + 1.3i for the polarisation that absorbs most. The sphere's plasmon needs ε₁ near −3.5 and a small ε₂.", "From 0.3 eV, the lowest energy that is looked at, to 0.64 eV, ε₁ is negative for one polarisation and positive for another, and that is the widest of several such stretches. But to count as hyperbolic it has to be larger in size than ε₂ in both, and no such range is 0.05 eV wide. Within that stretch it comes nearest at 0.45 eV, where ε is −13 + 18i across c and 4.9 + 6.9i along c.", "The remaining notes are on the crystal's structure and ground state.", "The magnetic order is undecided, since the lowest states are too close to rank with confidence.", "The crystal comes out as a metal with its U, which suits insulators: a U favours moments, and an order of charges or orbitals that would open a gap can be missed."]}, "run_times": {"this_property": ["r²SCAN+U single point with independent-particle optics (10 atoms, 864 k-points, 82 bands, k·p interpolation between the k-points, spin-polarised): 1.7 min on 16 vCPUs (Intel Xeon)."]}}